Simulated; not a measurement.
{"formula": "VCr2Ir3", "space_group": "Cmmm", "property": "plasma frequency and Fermi velocity", "method": {"name": "r²SCAN", "program": "The DFT code and BoltzTraP2 26.3.1", "known_error": "In our tests on 28 metals, its plasma frequencies missed the measured ones by 13% in the median and were mostly too high, most of all in the magnets Fe and FeSn, at 1.7 and 2.6 times the measured."}, "notes": ["BoltzTraP2 interpolated the bands from 1017 irreducible k-points. The sums over the Fermi surface are at 300 K, without spin–orbit coupling. The plasma frequency is Drude's, unscreened. All electrons are taken to have one mean free path λ, which isn't calculated. Correlations that make electrons heavier are left out.", "These are the figures of the magnetic order that is given, and can change much with that order.", "The remaining notes are on the crystal's structure and ground state.", "r²SCAN puts the magnetic metals Cr, Fe and Co too low in energy beside many of their compounds, so one that has been made can seem unstable, most of all where that element is among its competing phases.", "r²SCAN can give a metal moments that are too large, or that the real one lacks, and can choose the wrong order.", "r²SCAN's large moments on Cr made several metals' volumes over 5% too large in our tests."], "values": {"plasma_frequency_eV": 4.79, "rms_fermi_velocity_1e5_m_per_s": 4.43, "resistivity_times_mean_free_path_1e-16_ohm_m2": 10.2, "lowest_plasma_frequency_eV": 3.73, "highest_plasma_frequency_eV": 5.33, "resistivity_times_mean_free_path_along_best_axis_1e-16_ohm_m2": 8.01, "resistivity_times_mean_free_path_along_worst_axis_1e-16_ohm_m2": 17.2}, "structure": {"cell": {"a": 3.857, "b": 11.683, "c": 3.619}, "sites": [["V", "2a", 0, 0, 0], ["Cr", "4i", 0, 0.3316, 0], ["Ir", "2c", 0.5, 0, 0.5], ["Ir", "4j", 0, 0.1656, 0.5]], "relaxed_in": "r²SCAN", "starting_structure": "a calculated one from the Alexandria database"}, "ground_state": {"method": "r²SCAN", "program": "dft", "energy_above_hull_meV_per_atom": 1, "magnetic_order": "antiferromagnetic"}, "notes_on_the_results": {"notes": ["The plasma frequency is 5.33 eV along a, 5.14 along c and 3.73 along b, with a root mean square of 4.79. On their own k-mesh, these sums have 0.61 states per eV and atom at the Fermi level.", "The resistivity times λ is 8.01 × 10⁻¹⁶ Ω m² along a, 8.92 along c and 17.2 along b, with a harmonic mean of 10.2."]}, "run_times": {"this_property": ["r²SCAN single point with band energies, 6 runs (6 atoms, 1,080 k-points, spin-polarised): from 17 s (bands at 156 k-points) to 29 s (bands at 320 k-points) on 16 vCPUs (AMD EPYC), summing to 2.6 min.", "BoltzTraP2, band interpolation and Boltzmann transport, 3 runs (6 atoms, 14 bands): from 7 s (156 irreducible k-points) to 13 s (1,017 irreducible k-points) on 4 vCPUs (AMD EPYC), summing to 29 s.", "Together these used 44 vCPU-minutes."]}}